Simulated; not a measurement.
{"formula": "CuAuIn2Te4", "space_group": "I-4", "property": "refractive index and optical absorption", "method": {"name": "r²SCAN+rVV10 by independent particles, moved to HSE06's gap, without excitons, local fields, phonons or spin–orbit coupling", "program": "dft"}, "notes": ["The remaining notes are on the crystal's structure and ground state.", "r²SCAN+rVV10 puts Cu's and Ag's filled d levels too high, so such a compound's gap is typically 0.6 to 1.1 eV too narrow, and can close."], "caution": "Some of these results are doubtful; see the notes after them.", "values": {"refractive_index_at_589_nm": null, "onset_of_direct_absorption_at_1_per_μm_eV": null}, "structure": {"cell": {"a": 6.293, "c": 12.62}, "sites": [["Cu", "2a", 0, 0, 0], ["Au", "2c", 0, 0.5, 0.25], ["In", "2b", 0, 0, 0.5], ["In", "2d", 0, 0.5, 0.75], ["Te", "8g", 0.2267, 0.2386, 0.1202]], "relaxed_in": "r²SCAN+rVV10", "starting_structure": "a calculated one from the Open Quantum Materials Database"}, "ground_state": {"method": "r²SCAN+rVV10", "program": "dft", "energy_above_hull_meV_per_atom": 25, "magnetic_order": "none"}, "notes_on_the_results": {"notes": ["The unshifted direct gap is under 0.15 eV. The dipoles grow as one over that gap, and a shift doesn't shrink them, so the absorption near the edge can be far too high. So none of the figures in these notes is given as a value.", "Optical spectrum by independent particles, in the DFT code with r²SCAN+rVV10, without excitons, local fields, phonons or spin–orbit coupling. Every transition is moved up by 0.48 eV, which makes the least direct gap 0.57 eV, as in HSE06. That is also its band gap.", "The transition across r²SCAN+rVV10's least direct gap, at Γ, is allowed: its Kane energy 2|p|²/m is 9.13 eV, as a mean over polarisations (9.5 across c and 8.5 along c). That is summed over the 3 transitions within about 0.03 eV of the lowest.", "Averaged over polarisations, absorption reaches 1 per μm (10⁴ cm⁻¹) at 0.60 eV, which is 0.03 eV above the band gap of 0.57 eV, and 10 per μm at 1.73 eV. At 589 nm (2.10 eV) it is 33 per μm.", "The polarisations' onsets lie close together: their spread, from where one reaches 1 per μm to where all do, is 0.04 eV.", "Up to 8 eV, the mean ε₂ has peaks of 12 at 2.2 eV and 11 at 4.2 eV.", "With the ions held, the mean permittivity is 12.10 in the static limit, for a long-wave index of 3.48 and a birefringence of 0.070. At 589 nm the mean refractive index is 4.06 (4.05 across c and 4.06 along c), with a birefringence of 0.007. That photon's energy lies above the direct gap, so the index there is the real part of a complex one, and can change fast with the wavelength. The mean index doesn't rise from 656 nm to 486, where it is 4.04 and 3.03, so it has no Abbe number.", "Sunlight (AM1.5G) offers 63.8 mA/cm² above the band gap of 0.57 eV, of which a film 500 nm thick on a mirror, with no reflection at its front, absorbs 61.7. With only the radiative loss of a perfect absorber with that gap, the film's efficiency would be 17.3%.", "The shift exceeds the gap that it corrects, so the strength of the absorption near the edge is uncertain."], "on_the_method": {"known_error": "Our tests don't cover a spectrum that fails its checks."}}, "run_times": {"this_property": ["HSE06 single point (8 atoms, 75 k-points): 19 s on 16 vCPUs (AMD EPYC).", "HSE06 single point (8 atoms, 75 k-points): 66 s on 16 vCPUs (AMD EPYC).", "HSE06 single point with band energies (8 atoms, 75 k-points, bands at 3 k-points): 50 s on 16 vCPUs (AMD EPYC).", "r²SCAN+rVV10 single point with independent-particle optics, 2 runs (8 atoms, 245 k-points): 62 s (1 k-point for the optics, 12 empty bands) and 16 min (44 empty bands) on 4 vCPUs (AMD EPYC).", "Together these used 1.7 vCPU-hours."]}}